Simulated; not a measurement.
{"formula": "Au2ZrSn", "space_group": "P4/mmm", "property": "plasma frequency and Fermi velocity", "method": {"name": "r²SCAN", "program": "The DFT code and BoltzTraP2 26.3.1", "known_error": "In our tests on 28 metals, its plasma frequencies missed the measured ones by 13% in the median and were mostly too high, most of all in the magnets Fe and FeSn, at 1.7 and 2.6 times the measured."}, "notes": ["BoltzTraP2 interpolated the bands from 245 irreducible k-points. The sums over the Fermi surface are at 300 K, without spin–orbit coupling. The plasma frequency is Drude's, unscreened. All electrons are taken to have one mean free path λ, which isn't calculated. Correlations that make electrons heavier are left out."], "structure": {"cell": {"a": 4.255, "c": 4.349}, "sites": [["Au", "2e", 0, 0.5, 0.5], ["Zr", "1a", 0, 0, 0], ["Sn", "1c", 0.5, 0.5, 0]], "relaxed_in": "r²SCAN", "starting_structure": "a calculated one from the Alexandria database"}, "values": {"plasma_frequency_eV": 5.12, "rms_fermi_velocity_1e5_m_per_s": 6.03, "resistivity_times_mean_free_path_1e-16_ohm_m2": 12.1, "lowest_plasma_frequency_eV": 4.66, "highest_plasma_frequency_eV": 5.95, "resistivity_times_mean_free_path_along_best_axis_1e-16_ohm_m2": 8.9, "resistivity_times_mean_free_path_along_worst_axis_1e-16_ohm_m2": 14.7}, "ground_state": {"method": "r²SCAN", "program": "dft", "energy_above_hull_meV_per_atom": 92, "magnetic_order": "none"}, "notes_on_the_results": {"notes": ["The plasma frequency is 4.66 eV in the ab plane and 5.95 along c, with a root mean square of 5.12. On their own k-mesh, these sums have 0.54 states per eV and atom at the Fermi level.", "The resistivity times λ is 14.7 × 10⁻¹⁶ Ω m² in the ab plane and 8.90 along c, with a harmonic mean of 12.1."]}, "run_times": {"this_property": ["r²SCAN single point with band energies, 3 runs (4 atoms, 588 k-points): from 7 s (bands at 100 k-points) to 11 s (bands at 320 k-points) on 4 vCPUs (AMD EPYC), summing to 27 s.", "BoltzTraP2, band interpolation and Boltzmann transport, 2 runs (4 atoms, 4 bands): 8 s (100 irreducible k-points) and 8 s (245 irreducible k-points) on 4 vCPUs (AMD EPYC).", "Together these used 2.9 vCPU-minutes."]}}